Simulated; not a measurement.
{"formula": "C6H16Cl4N2Pb", "space_group": "P2_1/c", "property": "refractive index and optical absorption", "method": {"name": "r²SCAN+rVV10 by independent particles, moved to HSE06's gap, without excitons, local fields, phonons or spin–orbit coupling", "program": "dft", "known_error": "In our tests on 54 crystals with direct gaps over 1.2 eV, it missed the refractive index measured below the gap by 3% on average, while Abbe numbers were about a quarter too high, and absorption near the edge was often only half the measured."}, "notes": ["Local fields would lower the index and the absorption most for light polarised perpendicular to its layers. In our tests on four layered semiconductors, that index less the one within the layers was 0.2 to 0.6 too high, so a large birefringence may be half the real one, and a small one many times too small or of the wrong sign. If p, d or f levels of Pb form a band edge, spin–orbit coupling mixes them, which can shrink the spread between polarisations.", "The onsets share the error of HSE06's gap. In our tests on ten halides of Tl or Pb, HSE06 without spin–orbit coupling missed the measured gap by 0.3 eV on average, either way.", "If this is a halide perovskite, its gap with the coupling is far too narrow: in our tests by 0.5 eV with germanium, and in static cubic cells by 1.1 to 2.1 with tin and 1.5 with lead.", "Coordinates of k are in the reciprocal axes of the conventional cell.", "The remaining notes are on the crystal's structure and ground state.", "Another structure of this formula may hold other molecules, as an isomer does, and then isn't a form of the same compound.", "Without spin–orbit coupling, the gap in r²SCAN+rVV10 of a halide of Tl or Pb is typically about 10% too narrow.", "With spin–orbit coupling a gap in r²SCAN+rVV10 is usually too narrow, so it needn't be nearer the real one than the gap without."], "caution": "Some of these results are doubtful; see the notes after them.", "values": {"refractive_index_at_long_wavelengths": 1.74, "electronic_permittivity": 3.03, "refractive_index_at_589_nm": 1.78, "refractive_index_at_589_nm_by_polarisation": {"perpendicular to the bc plane": 1.76, "along b": 1.77, "along c": 1.8}, "birefringence_at_long_wavelengths": 0.037, "birefringence_at_589_nm": 0.046, "abbe_number": 26, "onset_of_direct_absorption_at_1_per_μm_eV": 3.87, "onset_above_band_gap_eV": 0.0, "onset_of_direct_absorption_at_10_per_μm_eV": 4.72, "direct_absorption_at_589_nm_per_μm": 0, "efficiency_of_an_ideal_solar_cell_0.5_μm_thick_by_direct_absorption_percent": 0.1}, "structure": {"cell": {"a": 12.138, "b": 7.413, "c": 8.038, "beta": 110.24}, "sites": [["N", "4e", 0.2145, 0.0073, 0.5352], ["H", "4e", 0.1414, 0.5495, 0.0513], ["H", "4e", 0.2041, 0.4837, 0.9023], ["H", "4e", 0.2211, 0.1391, 0.5822], ["H", "4e", 0.3131, 0.7362, 0.0892], ["H", "4e", 0.3466, 0.0551, 0.8792], ["H", "4e", 0.4227, 0.6613, 0.4092], ["H", "4e", 0.4307, 0.1425, 0.6457], ["H", "4e", 0.489, 0.0707, 0.3239], ["Pb", "2a", 0, 0, 0], ["C", "4e", 0.3203, 0.5966, 0.1312], ["C", "4e", 0.3831, 0.5507, 0.3209], ["C", "4e", 0.4347, 0.001, 0.6816], ["Cl", "4e", 0.0467, 0.6824, 0.2158], ["Cl", "4e", 0.2444, 0.0859, 0.1642]], "relaxed_in": "r²SCAN+rVV10", "starting_structure": "a measured one from the Crystallography Open Database"}, "ground_state": {"method": "r²SCAN+rVV10", "program": "dft", "energy_above_hull_meV_per_atom": 142, "magnetic_order": "none"}, "notes_on_the_results": {"notes": ["Every transition is moved up by 0.47 eV, which makes the least direct gap 3.87 eV, as in HSE06. That is also its band gap.", "The transition across r²SCAN+rVV10's least direct gap, at the zone-boundary point k = (0.5, 0, 0), is allowed: its Kane energy 2|p|²/m is 2.20 eV, as a mean over polarisations.", "Some polarisation reaches 1 per μm at 3.87 eV, and at 4.91 eV all of them do, a spread of 1.04 eV. The first polarisation lies along b and the last nearly perpendicular to the bc plane, 90° apart.", "Up to 11 eV, the mean ε₂, smoothed, has peaks of 1.2 at 4.9 eV, 2.9 at 6.1 eV, 2.9 at 6.9 eV and 3.5 at 10.3 eV.", "Spin–orbit coupling, which is left out, narrows the least direct gap by 0.80 eV, and may move the onsets by as much. A solar cell's efficiency could be far from this one.", "The remaining notes are on the crystal's structure and ground state.", "Another structure of this formula, in space group P2_12_12_1, lies 61 meV per atom below the crystal."]}, "run_times": {"this_property": ["HSE06 single point with band energies (58 atoms, 12 k-points, bands at 3 k-points): 30 s on 32 vCPUs (AMD EPYC).", "r²SCAN+rVV10 single point with independent-particle optics, 2 runs (58 atoms, 24 k-points): 29 s (1 k-point for the optics, 85 empty bands) and 9.5 min (154 empty bands) on 16 vCPUs (AMD EPYC).", "Together these used 2.9 vCPU-hours."]}}